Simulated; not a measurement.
{"formula": "YSc4Se5", "space_group": "Immm", "property": "orbital make-up of the electronic states", "method": {"name": "r²SCAN, with Löwdin's projections of the states", "program": "our DFT code", "known_error": "In our tests on 61 crystals, our DFT code and VASP agreed within 0.05 eV on a centre and 1 point on a share nine times in ten, but another choice of orbitals often changes a share by 10 to 60% of itself, and typically moves a centre by 0.1 eV, or by 0.3 for an early metal's d and 0.7 for a metal's p."}, "notes": ["Our DFT code projects the states on free atoms' orbitals, made orthogonal by Löwdin's method, and our own script averages over energy, so counts and shares are approximate.", "A shell's centre is the mean energy of the middle 80% of its filled states, over all its element's atoms, and its marks are the means around their 10% and 90% points. Its count includes its share of the bonds, so a formally empty shell has one too.", "Energies are from the Fermi level, and states are counted down to −17 eV. A shell may have gaps between its marks, so its centre is a mean and needn't be a level. Weight in a distant band can pull a mark far out, and the centre too.", "Densities of states are of both spins, and are converged to about 5%, except beside narrow peaks and in dips. Those at the Fermi level are averaged over about 0.1 eV, so beside a steep edge they take in its tail.", "The rest of the states lies in shells that aren't named, such as most elements' outer s, or in no orbital, as between the atoms. Most metals' empty p shells aren't projected on, so their neighbours' counts and shares take in part of that weight.", "The d shells of Y and Sc are wide enough to take in part of the neighbours' states, so their weight in the filled states and at the Fermi level can be too high.", "These states are calculated without spin–orbit coupling, which would split Se 4p."], "structure": {"cell": {"a": 3.9, "b": 5.542, "c": 19.527}, "sites": [["Y", "2a", 0, 0, 0], ["Sc", "4i", 0, 0, 0.2034], ["Sc", "4i", 0, 0, 0.4001], ["Se", "2d", 0.5, 0, 0.5], ["Se", "4j", 0.5, 0, 0.1063], ["Se", "4j", 0.5, 0, 0.3013]], "relaxed_in": "r²SCAN", "starting_structure": "a calculated one from the Alexandria database"}, "values": {"filled_shells": {"Y 4d": {"electrons_per_atom": 2.3, "centre_eV": null, "lower_mark_eV": null, "upper_mark_eV": -0.4}, "Sc 3d": {"electrons_per_atom": 2.0, "centre_eV": -3.17, "lower_mark_eV": null, "upper_mark_eV": -0.2}, "Se 4p": {"electrons_per_atom": 4.7, "centre_eV": -5.32, "lower_mark_eV": -6.7, "upper_mark_eV": -4.2}}, "states_at_the_fermi_level_per_eV_per_atom": 0.59, "mean_states_per_eV_per_atom_in_ranges_from_the_fermi_level": {"−1.5 to 0 eV": 0.31, "−0.3 to 0 eV": 0.53, "0 to 0.3 eV": 0.69, "0 to 1.5 eV": 1.28}, "shares_at_the_fermi_level_percent": {"Sc 3d": 75, "Y 4d": 12, "Se 4p": 6, "the rest": 7}, "states_at_the_fermi_level_per_eV_per_atom_of_its_element": {"Y 4d": 0.7, "Sc 3d": 1.1, "Se 4p": 0.069}}, "ground_state": {"method": "r²SCAN", "program": "our DFT code", "energy_above_hull_meV_per_atom": 38, "magnetic_order": "none"}, "notes_on_the_results": {"notes": ["Part of Y 4d lies far down, among the s bands, which pull its lower mark down to −11.9 eV, and can pull its centre too, which comes out at −4.25 eV, so neither is given as a value.", "Part of Sc 3d lies far down, among the s bands, which pull its lower mark down to −8.9 eV, so that isn't given as a value.", "Within 1.5 eV of the Fermi level the density of states, per eV and atom and averaged over about 0.1 eV, is highest (2.06) at the upper end of that range. Within 1.5 eV of the Fermi level it is lowest (0.11) at the lower end of that range."]}, "run_times": {"this_property": ["Our DFT code, r²SCAN single point with density of states (10 atoms, 9×9×9 k-mesh, 17×17×17 k-mesh for the density of states): 67 s on 16 vCPUs (AMD EPYC)."]}}